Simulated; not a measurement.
{"formula": "CoPdO2", "space_group": "R-3m", "property": "core-level binding energy in X-ray photoemission", "of": {"line": "Pd 3d5/2"}, "method": {"name": "r²SCAN+U (U = 2.3 eV on Co) without the valence electrons' spin–orbit coupling, with a core electron lifted to the Fermi level on one atom in a supercell of 64 atoms, and the valence electrons relaxed (ΔSCF)", "program": "dft", "known_error": "We have set no line with a U against a measurement. Without one, r²SCAN's own energies in crystals with a gap were usually too high, by up to 1.3 eV for a 1s line and 3.8 for others."}, "notes": ["The energies are the calculation's own, with no measured line to set their scale. In the supercell, the DFT code's search for a lower state of the electrons was off. Satellites, vibrations and surfaces are left out."], "caution": "The crystal's structure or ground state is in some doubt; see the notes after the results.", "structure": {"cell": {"a": 2.829, "c": 17.764}, "sites": [["Co", "3a", 0, 0, 0], ["Pd", "3b", 0, 0, 0.5], ["O", "6c", 0, 0, 0.3877]], "relaxed_in": "r²SCAN+U (U = 2.3 eV on Co)", "starting_structure": "a calculated one from the Materials Project"}, "values": {"binding_energy_from_the_fermi_level_eV": 336.13, "counted_from": "the Fermi level"}, "ground_state": {"method": "r²SCAN+U", "program": "dft", "energy_above_hull_meV_per_atom": 0, "magnetic_order": "none"}, "notes_on_the_results": {"notes": ["The same calculation in plain r²SCAN gives 336.12 eV.", "The energies include +0.06 eV, by which a finer search of the k-points moves their zero in the ground state's own functional.", "The remaining notes are on the crystal's structure and ground state.", "The crystal comes out as a metal with its U, which suits insulators: a U favours moments, and an order of charges or orbitals that would open a gap can be missed."]}, "run_times": {"this_property": ["r²SCAN+U single point (4 atoms, 800 k-points): 6 s on 4 vCPUs (AMD EPYC).", "r²SCAN+U ΔSCF core-level binding energy from a ground state and a spin-polarised core-hole run (64 atoms, 50 k-points): 2.8 min on 16 vCPUs (AMD EPYC).", "r²SCAN single point (4 atoms, 800 k-points): 5 s on 4 vCPUs (AMD EPYC).", "r²SCAN ΔSCF core-level binding energy from a ground state and a spin-polarised core-hole run (64 atoms, 50 k-points): 2.5 min on 16 vCPUs (AMD EPYC).", "Together these used 85 vCPU-minutes."]}}